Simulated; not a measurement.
{"formula": "Sc2MgH2", "space_group": "I4/mmm", "property": "optical response and colour of a metal", "method": {"name": "r²SCAN", "program": "dft", "known_error": "In our tests on 21 metals, its reflectance near 633 nm missed the measured one by 4 percentage points in the median, but by 19 to 28 in copper, TiN and AuAl₂, and in an earlier test by 38 in VN."}, "notes": ["The spectrum is that of independent particles, without local fields or spin–orbit coupling. The free electrons' damping isn't calculated, but taken as 0.1 eV. The transitions between bands are smeared by 0.1 eV, and their lifetimes, which would smooth peaks and dips, are left out.", "A reflectance is a flat surface's at normal incidence, and the colour is that of its mirror reflection in daylight. They and ε are means over polarisations. The film is free-standing and has that mean ε, and the sunlight is AM1.5G. The sphere is far smaller than the wavelength, and a value for a range is a mean over photon energy.", "The lowest plasmon is taken as the first energy at which ε₁ rises through zero with an ε₂ under 2, or under 5 if that zero is sharp. The strongest peak of energy loss can lie far higher. Over 8 eV ε₁ often grazes zero, so the plasmon can be many eV wide, and another zero could have counted. Its energy hasn't been tested against measurement."], "values": {"unscreened_plasma_energy_of_free_electrons_eV": 3.43, "least_unscreened_plasma_energy_over_polarisations_eV": 2.25, "polarisation_of_plasmon_and_onset": "across c", "lowest_plasmon_eV": 8.48, "interband_onset_eV": null, "reflectance_percent": {"450 nm": 50, "550 nm": 60, "633 nm": 61, "650 nm": 61}, "permittivity_at_633_nm": {"ε1": -6.6, "ε2": 19}, "interband_ε2": {"0.5 eV": 14, "0.75 eV": 17, "1 eV": 14, "1.25 eV": 20, "1.5 eV": 21, "2 eV": 17, "3 eV": 5.9, "5 eV": 3.0}, "plasmonic_quality_−ε1/ε2_at_633_nm": 0.35, "colour_CIELAB": {"L*": 81, "a*": -1, "b*": 10, "C*": 10}, "sunlight_absorbed_by_an_opaque_piece_percent": 47, "daylight_through_a_10_nm_film_percent": 32, "width_of_hyperbolic_range_eV": 0.0, "absorption_of_a_small_sphere_in_water_um2_per_um3": {"400 to 700 nm": 27, "700 to 1350 nm": 5.4}, "mean_interband_ε2_from_800_to_2500_nm": 17}, "structure": {"cell": {"a": 3.559, "c": 11.531}, "sites": [["Sc", "4e", 0, 0, 0.3377], ["Mg", "2a", 0, 0, 0], ["H", "4d", 0, 0.5, 0.25]], "relaxed_in": "r²SCAN", "starting_structure": "a calculated one from the Alexandria database"}, "ground_state": {"method": "r²SCAN", "program": "dft", "energy_above_hull_meV_per_atom": 0, "magnetic_order": "none"}, "notes_on_the_results": {"notes": ["The free electrons' plasma energy is 3.43 eV (3.9 across c and 2.3 along c). The plasmon is given for light polarised across c, where the crystal conducts best. That polarisation's ε₁ first rises through zero at 0.93 eV, but with an ε₂ of 12 that is too damped to count as a plasmon. The lowest zero that is sharp, or has little loss, is the plasmon at 8.48 eV.", "Up to 8 eV, the mean ε₂ of the transitions between bands has local peaks of 27 at 1.7 eV and 10 at 6.2 eV. For light polarised across c, the ε₂ of the transitions between bands is already over 1 at 0.3 eV, the lowest energy that is looked at, so no onset is given. A clear window, in which it stays under 1 just above the plasmon, is looked for only where the plasmon lies under 5 eV.", "At 633 nm, by axis, ε is −12 + 19i across c and 3.9 + 19i along c. Depending on the polarisation, it reflects 67% across c and 50% along c, a contrast of 17 points.", "Between 0.5 and 5 eV, a small sphere of it in water absorbs with its most prominent peak at 4.35 eV, where its cross-section for each volume is 79 μm² per μm³ and ε is −0.73 + 3.5i. The sphere's plasmon needs ε₁ near −3.5 and a small ε₂.", "From 2.92 eV to 3.68 eV, ε₁ is negative for one polarisation and positive for another, and that is the widest of several such stretches. But to count as hyperbolic it has to be larger in size than ε₂ in both, and no such range is 0.05 eV wide. Within that stretch it comes nearest at 3.32 eV, where ε is 0.97 + 6.5i across c and −1.6 + 5.6i along c."]}, "run_times": {"this_property": ["r²SCAN single point with independent-particle optics (5 atoms, 800 k-points, 400-point k-mesh for the optics, 52 bands, k·p interpolation between the k-points): 24 s on 4 vCPUs (Intel Xeon)."]}}